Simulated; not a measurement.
{"formula": "Ca2RhIrO6", "space_group": "C2/m", "property": "Bader charges", "method": {"name": "r²SCAN, with Bader's analysis of the density", "program": "our DFT code", "known_error": "In our tests on over 100 crystals, our DFT code's and VASP's mean charges of an element differed by 0.01 e in the median, and by about 0.3 e at most, in perchlorates, where our DFT code's match a calculation with all the electrons."}, "notes": ["A Bader charge is not an oxidation state: in a salt it's usually smaller, and in an alloy it also counts how the atoms share the space.", "Our own script averages the atoms' charges, and gives any maximum of the density on a bond between two like atoms of a non-metal or metalloid to those atoms.", "Electrons between the atoms, as in an electride, count as an atom's unless the density has a maximum there.", "The values leave out spin–orbit coupling.", "The remaining notes are on the crystal's structure and ground state.", "Without a U, r²SCAN can turn an insulating oxide or halide with moments into a metal.", "The magnetic orders were compared without spin–orbit coupling, which is strong on Rh and Ir, and can change which is lowest.", "r²SCAN can give a metal moments that are too large, or that the real one lacks, and can choose the wrong order."], "caution": "The crystal's structure or ground state is in some doubt; see the notes after the results.", "structure": {"cell": {"a": 9.786, "b": 3.139, "c": 7.299, "beta": 90.09}, "sites": [["Ca", "4i", 0.2491, 0, 0.2427], ["Rh", "2a", 0, 0, 0], ["Ir", "2c", 0, 0, 0.5], ["O", "4i", 0.0772, 0, 0.7465], ["O", "4i", 0.3728, 0, 0.9492], ["O", "4i", 0.375, 0, 0.5526]], "relaxed_in": "r²SCAN", "starting_structure": "a calculated one from the Materials Project"}, "values": {"mean_charges_e": {"Ca": 1.59, "Rh": 1.48, "Ir": 1.8, "O": -1.08}, "mean_basin_volumes_Å3": {"Ca": 10.7, "Rh": 11.3, "Ir": 12.0, "O": 11.2}}, "ground_state": {"method": "r²SCAN", "program": "our DFT code", "energy_above_hull_meV_per_atom": 5, "magnetic_order": "ferromagnetic", "kind_of_order_is_decided_in_this_method": false}, "notes_on_the_results": {"notes": ["The remaining notes are on the crystal's structure and ground state.", "The magnetic order is undecided, since the lowest states are too close to rank with confidence.", "Spin–orbit coupling takes the ground state's density of states at the Fermi level from 0.23 to 0.28 per eV per atom."]}, "run_times": {"this_property": ["Our DFT code, r²SCAN single point with Bader charges (10 atoms, 960 k-points, spin-polarised): 46 s on 16 vCPUs (AMD EPYC)."]}}